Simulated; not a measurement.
{"material": "amorphous Si₆₉Al₂₀Zr₁₁ oxide", "nominal_atomic_percent": {"Al": 6.9, "O": 65.52, "Si": 23.79, "Zr": 3.79}, "how_its_cells_were_made": "The learned potential PET-MAD-S 1.6 cooled 6 melts of about 100 atoms (starting temperature 4100 to 4500 K) at 89 to 99 K/ps, with its pressure corrected to DFT's, to 45% of their starting temperature, and then to 300 K in a few ps. VASP, in r²SCAN+rVV10 without spin, then relaxed each glass's atoms and volume at 0 K. Springs kept the hot anions from pairing. So fast a quench leaves more disorder than a real glass has, and the composition may really crystallise or unmix.", "cell": "Number 3 of 6. One cell's values scatter about the glass's.", "atoms_in_the_cell": {"Al": 6, "O": 63, "Si": 23, "Zr": 4}, "structure": {"method": "A learned potential's quench, last relaxed in r²SCAN+rVV10 by our DFT code.", "cubic_cell_side_angstrom": 11.27, "positions_angstrom": {"Al": [[10.22, 4.92, 10.9], [5.55, 1.64, 3.33], [10.29, 0.23, 2.77], [0.56, 5.68, 6.46], [1.56, 10.08, 1.14], [3.64, 6.18, 10.69]], "O": [[7.7, 6.85, 0.74], [3.67, 4.57, 10.14], [2.73, 1.01, 6.68], [7.12, 7.08, 9.53], [0.99, 7.62, 6.53], [2.91, 7.24, 9.38], [5.25, 0.62, 7.32], [8.86, 4.31, 10.1], [0.7, 5.42, 4.81], [5.11, 6.87, 11.22], [1.39, 4.62, 7.51], [4.46, 3.05, 6.48], [8.25, 0.2, 10.33], [0.65, 9.19, 11.15], [10.26, 6.67, 0.15], [6.95, 7.77, 7.01], [0.92, 1.09, 4.57], [10.36, 7.43, 4.18], [0.79, 3.19, 2.94], [1.54, 10.12, 5.62], [0.8, 6.46, 2.44], [10.82, 2.91, 8.38], [8.08, 8.65, 4.52], [10.06, 4.9, 3.12], [2.89, 9.11, 7.51], [2.32, 6.72, 0.49], [5.15, 8.75, 8.96], [9.33, 8.41, 2.06], [10.29, 6.3, 7.06], [5.06, 0.54, 4.63], [5.51, 9.53, 5.98], [2.9, 11.02, 0.63], [0.29, 5.2, 9.78], [8.89, 0.24, 1.58], [2.98, 7.91, 5.02], [6.51, 4.73, 10.92], [3.46, 6.6, 2.85], [7.28, 1.67, 3.16], [9.76, 2.15, 2.7], [7.89, 2.7, 0.72], [9.1, 8.92, 10.83], [2.64, 1.41, 2.61], [2.04, 8.79, 2.2], [9.99, 9.08, 6.74], [0.21, 0.65, 7.08], [7.49, 9.71, 8.37], [11.19, 8.11, 8.82], [2.57, 3.04, 4.77], [10.04, 10.19, 3.88], [5.03, 1.01, 1.8], [10.66, 3.79, 0.82], [3.79, 5.26, 5.13], [5.42, 7.2, 4.67], [6.95, 2.5, 9.51], [3.96, 2.15, 8.9], [9.06, 1.07, 7.84], [4.49, 7.18, 7.12], [3.44, 2.32, 0.22], [0.13, 11.1, 1.52], [5.03, 3.23, 3.86], [1.68, 2.97, 9.66], [10.89, 0.48, 9.66], [7.34, 0.05, 6.05]], "Si": [[3.82, 8.07, 8.32], [4.03, 3.66, 5.02], [2.13, 8.73, 6.12], [4.02, 1.76, 7.34], [2.18, 7.21, 2.06], [5.56, 7.89, 6.1], [7.56, 3.52, 10.6], [0.74, 3.93, 8.8], [10.6, 1.29, 8.29], [1.78, 2.19, 3.69], [11.08, 6.06, 3.66], [5.73, 11.17, 5.89], [3.24, 3.03, 10.08], [6.59, 6.35, 10.93], [9.05, 7.72, 0.63], [10.63, 3.56, 2.38], [9.46, 8.68, 3.65], [3.88, 6.68, 4.4], [10.77, 7.81, 7.31], [8.25, 1.72, 1.94], [3.53, 1.08, 1.26], [6.7, 8.33, 8.63], [1.37, 0.43, 6.02]], "Zr": [[7.39, 0.72, 8.74], [9.95, 10.72, 11.08], [8.16, 9.53, 6.28], [0.75, 7.41, 10.4]]}}, "density": {"method": "The volume that VASP's r²SCAN+rVV10 gave after the learned potential's quench.", "known_error": "It was 4% from the measured density (root mean square) in 45 oxide glasses and dense films.", "g_per_cm3": 2.53}, "thermal_conductivity": {"method": "Calculated by the harmonic theory of Allen and Feldman, in r²SCAN+rVV10 without spin, by our plane-wave PAW DFT code. That relaxed the cell's atoms again at its volume, to 0.003 eV/Å, and found its force constants by perturbation theory, at 500 eV and Γ. They were interpolated to 4×4×4 wavevectors, with the long-ranged forces of the Born charges. A mode's diffusivity sums its couplings to the others by the heat flux, and we gave that sum's delta function a Gaussian's standard deviation of 1.5 meV, which is four spacings of the lower half of the modes. The modes have Bose–Einstein statistics, and the structure is frozen at every temperature. Anharmonicity, the long free paths of sound waves, any electrons' heat and a film's interfaces are left out.", "known_error": "It usually reads low, and it failed its check on films. For about 55 bulk oxide glasses at room temperature, it gave a median 0.8 of the measured value, and 0.65 to 1.1 for eight in ten. About a quarter of those were measured as diffusivities, which we multiplied by our own heat capacities. For 19 oxide and nitride films the median was 0.8 too, but that range was 0.5 to 1.6, and it predicted the changes between one laboratory's films no better than assuming none. In–Zn and In–Ga–Zn oxides read 0.45 to 0.75, and no oxide of Hf or Zr could be checked. Other temperatures are nearly unchecked, and the cold values can be much lower still, as Si₃N₄'s was at 100 K.", "at_300_k_w_per_m_k": 0.788, "along_x_y_and_z_at_300_k_w_per_m_k": [0.645, 0.882, 0.838], "by_temperature_w_per_m_k": {"100 K": 0.398, "150 K": 0.549, "200 K": 0.654, "250 K": 0.73, "300 K": 0.788, "400 K": 0.868, "500 K": 0.919, "600 K": 0.952}}, "dielectric_response": {"method": "Perturbation theory in r²SCAN+rVV10 by our DFT code, on a shifted 2×2×2 mesh, with the ions' part from the harmonic modes at Γ. One soft mode can dominate that part in a cell.", "known_error": "These weren't themselves checked against measurements. In 356 oxide cells both constants were a median 2% above those of a method in VASP, whose static constant erred by about 25% against measured oxides. That one was 1.6 to 1.8 times too high for five of nine films with much La or Zr, and only 0.4 to 0.6 of the four highest measured constants, those of Nb₂O₅, SrTa₂O₆, LaLuO₃ and a bismuth borate.", "electronic_dielectric_constant": 2.36, "static_dielectric_constant": 5.21, "mean_born_charges_e": {"Al": 2.64, "O": -1.7, "Si": 3.24, "Zr": 4.2}}, "run_times": ["r²SCAN+rVV10 relaxation, perturbation theory with a field and Allen–Feldman sums in our DFT code (96 atoms): 433 s on 16 vCPUs (AMD EPYC)."]}